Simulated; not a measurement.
{"formula": "RbAgSbCl6", "space_group": "P312", "property": "a calculation that gave no result", "of": {"calculation": "a fit to the energies of spin orders", "settings": {"transition": "Néel"}}, "method": {"name": "a fit to the energies of spin orders, for the crystal as relaxed in r²SCAN+rVV10", "program": "The DFT code for the ground state"}, "notes": ["The remaining notes are on the crystal's structure and ground state.", "r²SCAN+rVV10 can choose the wrong magnetic order, or give one to a crystal that really has none."], "caution": "The crystal's structure or ground state is in some doubt; see the notes after the results.", "structure": {"cell": {"a": 6.876, "c": 6.913}, "sites": [["Rb", "1a", 0, 0, 0], ["Ag", "1d", "1/3", "2/3", 0.5], ["Sb", "1f", "2/3", "1/3", 0.5], ["Cl", "6l", 0.381, 0.0221, 0.713]], "relaxed_in": "r²SCAN+rVV10", "starting_structure": "a calculated one from the Alexandria database"}, "ground_state": {"method": "r²SCAN+rVV10", "program": "dft", "energy_above_hull_meV_per_atom": 91, "magnetic_order": "antiferromagnetic", "kind_of_order_is_decided_in_this_method": false}, "notes_on_the_results": {"notes": ["The calculation in r²SCAN+rVV10 gave no ordering temperature. The couplings were to be fitted to the energies of collinear orders. 13 runs were made, in cells of up to 18 atoms, of which 9 are left out, for moments that changed their sizes or directions. The k-meshes have 36 to 81 points. That leaves too few to fix the couplings, so there are no values. Spins that turn over or change size with their order don't follow a Heisenberg model.", "The remaining notes are on the crystal's structure and ground state.", "The magnetic order is undecided, since the lowest states are too close to rank with confidence.", "The gap depends on the order: in r²SCAN+rVV10 and on the same k-points, another state, with a net moment of 1.0 μB per formula unit, has a gap that is 0.26 eV narrower.", "In r²SCAN+rVV10, a gap as narrow as this crystal's is often half the real one, or less."]}, "run_times": {"this_calculation": ["r²SCAN+rVV10 single point, 10 runs (spin-polarised): from 8 s (9 atoms, 81 k-points) to 50 s (18 atoms, 36 k-points) on 16 vCPUs, summing to 4.2 min.", "r²SCAN+rVV10 single point, 3 runs (9 atoms, 81 k-points, spin-polarised): 28 to 30 s each on 4 vCPUs (Intel Xeon), summing to 86 s.", "Together these used 73 vCPU-minutes."]}}